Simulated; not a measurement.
{"formula": "LuMnO3", "space_group": "P6_3cm", "property": "relaxed structure and ground state", "method": {"name": "rVV10", "program": "VASP 6.6.1", "in_general": "The crystal is relaxed with density functional theory in VASP, a plane-wave PAW code, using rVV10, a nonlocal van der Waals functional, with spin. DFT starts from a learned potential's guess (PET-MAD or PET-OMat) where that lies near the starting structure, and from the starting structure too where the guess goes far. A few collinear magnetic orders are tried wherever a moment survives, and the relaxation keeps the starting symmetry unless such an order lowers it. All this is at 0 K, for perfectly ordered crystals, without zero-point energy, spin–orbit coupling or a Hubbard U. VASP gives the energies, forces and stresses, and our own optimiser moves the atoms and the cell, with the stress corrected for the finite cutoff.", "caveats": ["This functional's exchange is a GGA's, which makes a magnetic insulator's gap far too narrow, or closes it. In our test rev-vdW-DF2 gave NiCl₂ 1.0 eV, where HSE06 gave 4.2."]}, "notes": ["This functional's exchange is a GGA's, which makes a magnetic insulator's gap far too narrow, or closes it. In our test rev-vdW-DF2 gave NiCl₂ 1.0 eV, where HSE06 gave 4.2."], "structure": {"cell": {"a": 6.062, "c": 11.548}, "sites": [["Lu", "2a", 0, 0, 0], ["Lu", "4b", "1/3", "2/3", 0.0468], ["Mn", "6c", 0.3338, 0, 0.277], ["O", "2a", 0, 0, 0.3015], ["O", "4b", "1/3", "2/3", 0.2564], ["O", "6c", 0.3032, 0, 0.1132], ["O", "6c", 0.3631, 0, 0.4402]], "relaxed_in": "rVV10", "starting_structure": "a measured one from the Crystallography Open Database", "before_relaxation": {"space_group": "P6_3cm", "cell": {"a": 6.038, "c": 11.361}, "sites": [["Lu", "2a", 0, 0, 0], ["Lu", "4b", "1/3", "2/3", 0.0436], ["Mn", "6c", 0.3355, 0, 0.2747], ["O", "2a", 0, 0, 0.3024], ["O", "4b", "1/3", "2/3", 0.2549], ["O", "6c", 0.307, 0, 0.1097], ["O", "6c", 0.3614, 0, 0.4377]]}}, "values": {"volume_Å3_per_atom": 12.25, "density_g_per_cm3": 7.53, "formation_energy_eV_per_atom": -2.84, "band_gap_eV": 0.57, "least_direct_gap_eV": 0.59, "magnetic_order": "ferrimagnetic", "net_spin_moment_μB_per_formula_unit": 1.33, "largest_atomic_spin_moment_μB": 3.03}, "measured": ["Measured at 293 K: a = 6.038 Å and c = 11.361 Å (Acta Crystallographica E, 2001; COD 2200582). The relaxed volume is 2.5% larger. In the measured cell, the relaxed fractional coordinates put every atom within 0.04 Å of its measured place."], "notes_on_the_results": {"notes": ["Relaxed LuMnO₃: space group P6_3cm, 30 atoms in the primitive cell, 12.25 Å³ per atom, 7.53 g/cm³", "Neighbours: Lu1 and Lu2 have 7 O at 2.25 to 2.42 Å. Mn has 5 O at 1.89 to 2.04 Å [MnO₅ trigonal bipyramid]. O1 and O2 have 3 Mn at 2.03 to 2.04 Å and 1 Lu at 2.29 to 2.42 Å. O3 and O4 have 1 Mn at 1.89 to 1.90 Å and 3 Lu at 2.25 to 2.31 Å. The shortest Lu–Mn distance is 3.28 Å, Mn–Mn 3.50 Å and Lu–Lu 3.50 Å.", "Formation energy: −2.840 eV per atom, from hcp Lu (space group P6_3/mmc), antiferromagnetic γ-Mn (space group I4/mmm, not its usual form) and O₂ molecules.", "Magnetism: undecided, since the lowest states are too close to rank with confidence. One has opposed spins and no net moment, and the results here are for another, which is ferrimagnetic, with a net moment of 1.33 μB per formula unit (μ₀M = 0.254 T). Spins are opposed in 2/3 of the Mn–Mn pairs at 3.50 Å. The moments within atomic spheres, whose radii are about 0.4 of each atom's shortest bond and so grow with it, are Mn 3.03 and −2.90; O1 0.03; O2 0.03; O4 0.04 and −0.03 μB.", "This is the lowest state found from 11 collinear starts. On the structure relaxed from parallel spins, rougher runs with fewer k-points give the states these energies in meV per Mn, by the share of Mn–Mn pairs that are opposed: 2/3 at 3.53 Å and 28% at 6.11 Å, −94; this order (2/3 at 3.53 Å and 2/9 at 6.11 Å), −94; 2/3 at 3.53 Å and half at 6.11 Å, −89; 4/9 at 3.53 Å and 72% at 6.11 Å, −61; parallel, 0. With each relaxed and with the full k-points, this state lies 101 meV per Mn below parallel spins. The order that is lowest in the list ends 0.2 meV per Mn above this one. The list leaves out further states, from −49 up. In the list, the state at 0 is a metal.", "Band gap (rVV10): 0.57 eV, indirect, from M to Γ. Both edges belong to the majority spin. The least direct gap within one spin is 0.59 eV, at Γ."], "on_the_method": {"caveats": ["Its ground state is ferrimagnetic by opposed spins, unequal in size or number, on sites that are all alike in the starting structure."]}}, "run_times": {"this_calculation": ["VASP, rVV10 single point, 21 runs (spin-polarised): from 3.0 min (30 atoms, 18 k-points, light settings) to 2.0 h (60 atoms, 54 k-points) on 32 vCPUs, summing to 7.3 h.", "The learned potential PET-OMat, finite-difference Hessian to precondition DFT's relaxation, 4 runs: from 11 s (30 atoms) to 16 s (60 atoms) on 4 vCPUs (AMD EPYC), summing to 50 s.", "VASP, rVV10 relaxation, 4 runs (spin-polarised): from 27 min (30 atoms, 32 k-points, 4 steps) to 3.2 h (60 atoms, 16 k-points, 9 steps) on 32 vCPUs (AMD EPYC), summing to 4.9 h.", "VASP, rVV10 single point with band energies (30 atoms, 108 k-points, bands at 122 k-points, spin-polarised): 72 min on 32 vCPUs (AMD EPYC).", "Together these used 427 vCPU-hours."]}}